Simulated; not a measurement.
{"formula": "Li2In(HPO4)(PO4)", "space_group": "P2_1", "property": "spin–orbit splittings at the band edges", "method": {"name": "r²SCAN with spin–orbit coupling", "program": "dft", "known_error": "In our tests on 11 semiconductors with no atom heavier than tellurium, r²SCAN's split-off energies were typically 5% under the measured ones (in Carrier and Wei, arXiv:cond-mat/0403409), while its gaps are usually too narrow, and its spin splittings have had only one test against measurement (Sakano et al., arXiv:1205.3005)."}, "notes": ["The bands, and so the gap, were made self-consistent with spin–orbit coupling, with no atom moved.", "Coordinates of k are in the reciprocal axes of the conventional cell.", "The remaining notes are on the crystal's structure and ground state.", "The gap in r²SCAN is typically 20 to 30% too narrow, by our tests."], "values": {"r²SCAN_gap_without_the_coupling_eV": 4.96, "r²SCAN_gap_with_the_coupling_eV": 4.96, "valence_top_at": "zone-boundary point k = (0.5, 0, −0.5)", "conduction_bottom_at": "Γ", "valence_spin_splitting_meV": 0, "valence_spin_splitting_coefficient_α_eV_Å": "under 0.05", "conduction_spin_splitting_meV": 0, "conduction_spin_splitting_coefficient_α_eV_Å": "under 0.05"}, "structure": {"cell": {"a": 4.824, "b": 8.247, "c": 7.757, "beta": 103.22}, "sites": [["Li", "2a", 0.1265, 0, 0.0936], ["Li", "2a", 0.3574, 0.7315, 0.4129], ["In", "2a", 0.2456, 0.3661, 0.2537], ["H", "2a", 0.2822, 0.348, 0.7624], ["P", "2a", 0.1133, 0.0165, 0.4759], ["P", "2a", 0.3906, 0.7111, 0.0189], ["O", "2a", 0.0102, 0.4339, 0.702], ["O", "2a", 0.113, 0.5469, 0.4152], ["O", "2a", 0.1645, 0.8307, 0.9239], ["O", "2a", 0.2504, 0.1787, 0.4438], ["O", "2a", 0.2562, 0.5518, 0.0574], ["O", "2a", 0.3401, 0.9014, 0.5833], ["O", "2a", 0.3799, 0.1852, 0.0856], ["O", "2a", 0.4789, 0.2899, 0.7951]], "relaxed_in": "r²SCAN", "starting_structure": "a calculated one from the Materials Project"}, "ground_state": {"method": "r²SCAN", "program": "dft", "energy_above_hull_meV_per_atom": 0, "magnetic_order": "none"}, "notes_on_the_results": {"notes": ["Without the coupling, neither edge is a threefold level that lies clear of the other bands, so no split-off energy is given.", "Spins at the valence edge: the band's two branches lie within 1 meV of each other. Near the zone-boundary point k = (0.5, 0, −0.5) they have no splitting that is linear in k, or one with a coefficient under 0.05 eV Å. The fit gives about 0.014, which is too small to be resolved here.", "Spins at the conduction edge: the band's two branches lie within 1 meV of each other. Near Γ they have no splitting that is linear in k, or one with a coefficient under 0.05 eV Å."]}, "run_times": {"this_property": ["r²SCAN+SOC single point with band energies (28 atoms, 45 k-points, with a search for the band edges over many further k-points): 2.1 min on 16 vCPUs (Intel Xeon)."]}}